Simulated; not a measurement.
{"material": "perovskite CaTiO₃ with 3 Sn for Ti in 8 formula units, with its cations in a quasi-random order, stress-free", "wanted": "its permittivity, soft modes and gap, as a capacitor's dielectric", "series": ["perovskite ATiO₃ with 3 Sn for Ti in 8 formula units, with its cations in a quasi-random order, stress-free: A changes", "perovskite CaTiO₃ with 3 M for Ti in 8 formula units, with its cations in a quasi-random order, stress-free: M changes", "perovskite CaTiO₃ with n times 1 Sn for Ti, with its cations in a quasi-random order, stress-free: the share changes"], "method": "Plane-wave PAW DFT in VASP 6.6.1 (a patched build, r10), at 0 K and without spin, in a neutral periodic cell, Ca₈Ti₅Sn₃O₂₄. It has a cutoff of 600 eV, mostly the GW potentials, a correction for Pulay stress, and 8 k-points, moved a quarter of a step off Γ. Its cations' order is the one in that cell whose pair correlations are nearest to a random alloy's. The learned potential PET-MAD searched for distortions from 34 shaken starts, and PBEsol relaxed its lowest 3 minima and went on from the lowest. As the cell repeats, its added Sn atoms form endless sheets of sites under 4 Å apart. Each functional relaxed the atoms and the lattice itself, and went on downhill wherever a vibration at Γ was unstable, alone or with a strain, whose stiffness was taken from the learned potential. So only distortions with this cell's period were tried. Force constants are by central differences: along all 117 directions in PBEsol, and along the soft and polar ones (19 in r²SCAN+rVV10 and 24 in the LDA) in the others, with PBEsol's between the rest. Optical permittivities and Born charges are by perturbation theory, which VASP doesn't have for meta-GGAs. So each permittivity that is labelled r²SCAN+rVV10 has that functional's structure and forces, but PBEsol's optical part and Born charges on that structure. For fields of 1 MV/cm, the atoms are relaxed at fixed strain under the field's forces on their zero-field Born charges, with the symmetry that the field leaves. Gaps are on a finer mesh through Γ. A hybrid's is for the r²SCAN+rVV10 structure, as PBEsol's gap there plus the hybrid's change from it on a coarse mesh. The dielectric-dependent hybrid is PBE0 with its share of exact exchange set to 1 over PBEsol's mean optical permittivity there.", "definitions": "Permittivities are relative and at fixed strain, for one domain with classical ions at 0 K, and have no part from moving walls, hopping defects or carriers. a, b and c are the conventional axes of the ideal perovskite structure, as this cell deforms them. Where it shears them, values along a, b and c are along the three perpendicular directions that lie nearest to them. A mean is a third of the trace. A numerical range is for every force constant being 0.1 eV/Å² stiffer or softer, and a permittivity is given as over a value where a direction that carries a dipole is too flat to resolve. The permittivity between two fields is the change in electric displacement over the change in field, each applied to the relaxed cell. An axis's soft mode is the lowest transverse vibration that gives at least a tenth of the ions' permittivity along it, or else the one that gives most. Where several give about a tenth, a slight change in the forces can change which that is. A negative frequency is an imaginary one. A polar distortion is one that allows a polarisation which the ions on their ideal sites wouldn't, and may be only a dopant's off-centring. Shifts are from the nearest ideal sites, less the anions' mean shift. Their polarisation has no part from the electrons, and includes that of the atoms that move around a dopant or vacancy, which isn't ferroelectricity. Space groups hold within 0.012 Å, and coordinations are Hoppe's effective ones. A cell's framework is the bonds of the cations on Ti's sites, up to 1.3 times each one's mean length. The cell counts as its phase while it keeps most of the ideal framework's bonds, gains few others, and keeps roughly its shape, so it may be tilted, distorted, or rebuilt around a dopant.", "known_errors": ["Against measurements, where the first method is judged by marks that were set beforehand. In these checks alone, a cell with any polar distortion counts as having a 1/ε of 0, since none of the measured crystals is ferroelectric.", "1/ε of titanates and KTaO₃ at room temperature, in r²SCAN+rVV10, PBEsol and the LDA: 5 values are off by a mean 46%, 61% and 32%, or with signs −43%, −61% and −12% (mark 20%). That misses. Scored again afterwards, with each polar cell's own permittivity: 5 values are off by a mean 36%, 42% and 32%, or with signs −33%, −41% and −12%.", "1/ε of rutile, titanates and BaZrO₃ under 50 K, in r²SCAN+rVV10, PBEsol and the LDA: 6 values are off by a mean 32%, 49% and 31%, or with signs −27%, −49% and −2.7% (mark 20%). That misses.", "1/ε between undoped oxides or their axes, in r²SCAN+rVV10, PBEsol and the LDA: 20 changes are off by 23%, 24% and 26% of their mean size (mark 50%); the sign is right in 20, 20 and 20 of 20 (mark 80%). That passes. Scored again afterwards, with each polar cell's own permittivity: 20 changes are off by 24%, 26% and 26% of their mean size; the sign is right in 20, 19 and 20 of 20.", "1/ε with doping or alloying, in rutile, perovskites and MgO, where Al in rutile has only a sign, in r²SCAN+rVV10, PBEsol and the LDA: 7 changes are off by 132%, 122% and 136% of their mean size (mark 50%); the sign is right in 8, 5 and 7 of 10 (mark 80%). That misses. Scored again afterwards, with each polar cell's own permittivity: 7 changes are off by 62%, 72% and 63% of their mean size; the sign is right in 8, 6 and 7 of 10.", "Whether a crystal, alloy or strained film is ferroelectric when cold, in r²SCAN+rVV10, PBEsol and the LDA: it's right in 17, 15 and 17 of 19 (mark 80%). That passes.", "SrTiO₃'s permittivity between ±1 MV/cm at room temperature, from a fit that is probably extrapolated, and which of two directions in rutile a field lowers more, in r²SCAN+rVV10, PBEsol and the LDA: 1 value is off by 39%, 54% and 17%, or with signs 39%, 54% and 17% (mark 30%); the sign is right in 1, 1 and 1 of 1 (mark 100%). That misses.", "Undoped oxides' soft modes at room temperature, in r²SCAN+rVV10, PBEsol and the LDA: 11 values are off by a mean 17%, 27% and 15%, or with signs −14%, −27% and −9% (mark 15%). That misses.", "Undoped oxides' lattice constants at room temperature, in r²SCAN+rVV10, PBEsol and the LDA: 12 values are off by a mean 0.2%, 0.3% and 1.2%, or with signs −0.2%, −0.3% and −1.2% (mark 0.5%). That passes.", "Undoped oxides' optical permittivity, which for the first method is PBEsol's on its structure, in r²SCAN+rVV10, PBEsol and the LDA: 7 values are off by a mean 15%, 16% and 15%, or with signs 15%, 16% and 15% (mark 10%). That misses.", "Undoped oxides' gaps, mostly optical ones, in HSE06, the dielectric-dependent hybrid, r²SCAN+rVV10, PBEsol and the LDA: 18 values are off by a mean 8%, 6%, 29%, 42% and 40%, or with signs −2.6%, 3.0%, −29%, −42% and −40% (mark 10%); 11 changes are off by 38%, 20%, 38%, 48% and 43% of their mean size (mark 50%); the sign is right in 10, 11, 10, 9 and 10 of 11 (mark 80%). That passes.", "Undoped CaTiO₃'s permittivity in r²SCAN+rVV10 is about 290 to 590 along its axes, against a measured 170 at room temperature (quoted by Železný and others).", "A ferroelectric cell's permittivity is that of one frozen domain. So a dopant or strain that makes it more polar can lower it here, and yet raise it at room temperature, by bringing the Curie point nearer. No such permittivity has a check against measurements.", "A finer k-mesh moved a soft mode's force constant by up to 0.1 eV/Å² in rutile, anatase and SrTiO₃, which is about 3% of a permittivity of 100, and 30% of one of 1,000. Equivalent axes can differ by as much. Four cases were repeated whole on finer meshes, which moved their gaps by under 1%.", "In the first 63 repeats in Quantum ESPRESSO, with other potentials, PBEsol's 1/ε differed by a median 3%. Soft crystals differed more: KTaO₃'s permittivity was about 330 here and 2,500 there, and BaO's 109 and 75.", "A doped cell is one arrangement, and not an average over them. So the arrangement, and the cell's shape, can decide the sign of a change, and of a trend with the share.", "The learned potential slightly favours polar forms. Of the first 135 cells that were searched again from another seed, two ended lower, by 1 and 4 meV per formula unit. "], "doubts": ["Some of these results are doubtful; see the notes after them."], "static_permittivity_along_a_b_c": {"r²SCAN+rVV10": [124, 81.3, 36.3], "PBEsol": [107, 73.1, 34.3], "LDA": [107, 105, 47.3]}, "mean_static_permittivity": {"r²SCAN+rVV10": 80.7, "PBEsol": 71.4, "LDA": 86.6}, "principal_static_permittivities": {"r²SCAN+rVV10": [36.2, 74.9, 131], "PBEsol": [34.2, 70.0, 110], "LDA": [47.1, 92.5, 120]}, "optical_permittivity_along_a_b_c": {"PBEsol on the r²SCAN+rVV10 structure": [5.3, 5.3, 5.21], "PBEsol": [5.28, 5.27, 5.19], "LDA": [5.35, 5.34, 5.24]}, "along a (the most polarisable axis in PBEsol)": {"static_permittivity's_numerical_range": {"r²SCAN+rVV10": [113, 139], "PBEsol": [97.9, 118], "LDA": [100.0, 116]}, "permittivity_between_fields_of_±1_MV_per_cm": {"r²SCAN+rVV10": 127, "PBEsol": 133, "LDA": 106}, "polarisation_gained_in_each_field_uC_per_cm2": {"r²SCAN+rVV10": [7.57, 14.69], "PBEsol": [8.3, 15.11], "LDA": [6.5, 12.02]}, "energy_stored_in_each_field_J_per_cm3": {"r²SCAN+rVV10": [2.88, 4.2], "PBEsol": [3.02, 4.96], "LDA": [2.78, 3.56]}}, "soft_mode_along_a_b_c_per_cm": {"r²SCAN+rVV10": [74, 74, 231], "PBEsol": [78, 116, 258], "LDA": [93, 75, 112]}, "its_share_of_the_ions'_permittivity": {"r²SCAN+rVV10": [0.69, 0.11, 0.14], "PBEsol": [0.66, 0.43, 0.1], "LDA": [0.44, 0.46, 0.32]}, "the_cell's_lowest_and_highest_optical_vibration_per_cm": {"PBEsol": [78, 765]}, "gap_eV": {"r²SCAN+rVV10": 2.97, "PBEsol": 2.63, "LDA": 2.53, "HSE06": 4.16, "dielectric-dependent hybrid": 4.35}, "dielectric-dependent_hybrid's_share_of_exact_exchange": 0.19, "space_group": {"r²SCAN+rVV10": "P1, with a polar distortion", "PBEsol": "P1, with a polar distortion", "LDA": "P1, with a polar distortion"}, "a_b_c_A": {"r²SCAN+rVV10": [3.866, 3.852, 3.87], "PBEsol": [3.867, 3.851, 3.871], "LDA": [3.827, 3.808, 3.833]}, "angles_deg": {"r²SCAN+rVV10": [90.0, 91.4, 90.0], "PBEsol": [90.1, 91.5, 90.0], "LDA": [90.1, 91.6, 89.9]}, "volume_per_formula_unit_A3": {"r²SCAN+rVV10": 57.62, "PBEsol": 57.62, "LDA": 55.84}, "mean_polar_shift_of_Ti_along_a_b_c_A": {"r²SCAN+rVV10": [0.022, -0.038, 0.033], "PBEsol": [0.022, -0.047, 0.037], "LDA": [0.017, -0.022, 0.025]}, "polarisation_of_the_ions'_shifts_by_formal_charges_uC_per_cm2": {"r²SCAN+rVV10": 4.8, "PBEsol": 5.5, "LDA": 3.3}, "mean_angle_at_the_anions_that_join_octahedra_deg": {"r²SCAN+rVV10": 151.0, "PBEsol": 150.3, "LDA": 149.8}, "what_explains_them_in_r²SCAN+rVV10": {"by_element": {"Ca": {"mean_bond_A": 2.449, "shortest_bond_A": 2.3, "coordination": 7.2, "largest_shift_A": 0.34, "mean_PBEsol_born_charge_along_a_b_c_e": [2.45, 2.4, 2.47]}, "Sn": {"mean_bond_A": 2.044, "shortest_bond_A": 2.028, "coordination": 6.0, "largest_shift_A": 0.01, "mean_PBEsol_born_charge_along_a_b_c_e": [4.47, 4.42, 5.07]}, "Ti": {"mean_bond_A": 1.958, "shortest_bond_A": 1.881, "coordination": 5.8, "largest_shift_A": 0.09, "mean_PBEsol_born_charge_along_a_b_c_e": [6.39, 6.46, 5.86]}, "O": {"largest_shift_A": 0.65, "mean_PBEsol_born_charge_along_a_b_c_e": [-2.71, -2.7, -2.68]}}, "framework's_bonds": {"ideal": 48, "lost": 0, "new": 0}, "valence_edge": {"over_the_mean_potential_at_the_oxygen_cores_eV": 121.76, "elements'_shares": {"O": 0.95}}, "conduction_edge": {"over_the_mean_potential_at_the_oxygen_cores_eV": 124.73, "elements'_shares": {"Ti": 0.94, "O": 0.05}}}, "changes": {"from": "perovskite CaTiO₃, stress-free", "1000 over the mean static permittivity": {"r²SCAN+rVV10": 10.4, "PBEsol": 13.8, "LDA": 6.4, "methods_agree_on_the_sign": "yes", "note": "In PBEsol this change is only an estimate, since a direction in the cell that it's compared with is too flat to resolve. With a force constant of 0.02 eV/Å² there, 1000 over that cell's permittivity is 0.2, but it could be from 0 to 0.9."}, "the permittivity between fields of ±1 MV/cm along the most polarisable axis": {"r²SCAN+rVV10": -64.0, "PBEsol": -75.0, "LDA": -43.0, "methods_agree_on_the_sign": "yes"}, "the gap, in eV": {"r²SCAN+rVV10": 0.13, "PBEsol": 0.2, "LDA": 0.11, "HSE06": 0.19, "dielectric-dependent hybrid": 0.49, "methods_agree_on_the_sign": "yes"}}, "r²SCAN+rVV10_structure": {"cell_A": [[7.732, 0.003, -0.091], [0.003, 7.704, -0.003], [-0.091, -0.003, 7.74]], "fractional_positions": {"Ca": "0.0303 0.9949 0.9729; 0.0236 0.9976 0.4794; 0.9734 0.5037 0.0089; 0.9883 0.5006 0.5410; 0.5139 0.9970 0.9624; 0.5279 0.9987 0.4914; 0.4748 0.5047 0.0220; 0.4713 0.5042 0.5278", "Sn": "0.2495 0.2497 0.2494; 0.7496 0.2513 0.2497; 0.7505 0.7508 0.2503", "Ti": "0.2574 0.2447 0.7475; 0.2483 0.7475 0.2596; 0.2502 0.7476 0.7582; 0.7587 0.2447 0.7534; 0.7469 0.7443 0.7480", "O": "0.2971 0.2058 0.9926; 0.9982 0.1893 0.1982; 0.2860 0.9927 0.3079; 0.1999 0.2917 0.5059; 0.9985 0.2873 0.7942; 0.2076 0.9998 0.7194; 0.2927 0.7905 0.9946; 0.0063 0.8014 0.2037; 0.2146 0.5064 0.1887; 0.2070 0.7070 0.4971; 0.0012 0.7160 0.7895; 0.2905 0.5015 0.7774; 0.7025 0.3027 0.9910; 0.5004 0.3107 0.3014; 0.6740 0.0009 0.2166; 0.7947 0.2020 0.5091; 0.4960 0.2150 0.7054; 0.7734 0.0029 0.8035; 0.7066 0.7035 0.9913; 0.4943 0.6976 0.2931; 0.8270 0.5009 0.2846; 0.7924 0.8021 0.5082; 0.4989 0.7861 0.7075; 0.7258 0.5041 0.6969"}}, "notes_on_the_results": {"doubts": ["In r²SCAN+rVV10, PBEsol and the LDA a field of 1 MV/cm seems to switch the cell to another polarisation or form, which may even lie slightly lower, so the permittivity between the fields includes that jump, and may not be reversible.", "In r²SCAN+rVV10, PBEsol and the LDA the cell is polar, so its permittivity may be a frozen ferroelectric's, and far from that at room temperature."]}, "run_times": ["a search with the learned potential PET-MAD, 3 runs (20 to 40 atoms): 67 to 241 s each on 16 vCPUs (AMD EPYC).", "PBEsol relaxation in VASP, 4 runs (40 atoms): 205 to 407 s each on 32 vCPUs (AMD EPYC, Intel Xeon).", "PBEsol forces on displaced atoms in VASP, 13 runs (40 atoms): 1,592 to 2,859 s each on 32 vCPUs (AMD EPYC, Intel Xeon).", "r²SCAN+rVV10 relaxation in VASP (40 atoms): 837 s on 32 vCPUs (AMD EPYC).", "PBEsol permittivity and Born charges by perturbation theory in VASP, 2 runs (40 atoms): 2,040 to 4,141 s each on 32 vCPUs (AMD EPYC).", "r²SCAN+rVV10 forces on displaced atoms in VASP, 8 runs (40 atoms): 655 to 1,562 s each on 32 vCPUs (AMD EPYC, Intel Xeon).", "r²SCAN+rVV10 relaxation under constant forces in VASP, 6 runs (40 atoms): 1,314 to 2,161 s each on 32 vCPUs (AMD EPYC, Intel Xeon).", "r²SCAN+rVV10 levels on a fine mesh in VASP (40 atoms): 1,175 s on 32 vCPUs (AMD EPYC).", "PBEsol relaxation under constant forces in VASP, 2 runs (40 atoms): 518 to 774 s each on 32 vCPUs (AMD EPYC, Intel Xeon).", "PBEsol levels on a fine mesh in VASP, 2 runs (40 atoms): 620 to 810 s each on 32 vCPUs (AMD EPYC, Intel Xeon).", "LDA relaxation in VASP (40 atoms): 765 s on 32 vCPUs (AMD EPYC).", "LDA forces on displaced atoms in VASP, 3 runs (40 atoms): 1,108 to 1,763 s each on 32 vCPUs (AMD EPYC).", "LDA permittivity and Born charges by perturbation theory in VASP (40 atoms): 1,820 s on 32 vCPUs (AMD EPYC).", "LDA relaxation under constant forces in VASP, 2 runs (40 atoms): 289 to 967 s each on 32 vCPUs (AMD EPYC, Intel Xeon).", "LDA levels on a fine mesh in VASP (40 atoms): 295 s on 32 vCPUs (AMD EPYC).", "HSE06 single point in VASP, 3 runs (20 to 40 atoms): 344 to 1,116 s each on 32 vCPUs (AMD EPYC, Intel Xeon).", "dielectric-dependent hybrid single point in VASP (40 atoms): 1,061 s on 32 vCPUs (AMD EPYC).", "PBEsol relaxation in VASP, 4 runs (20 atoms): 103 to 178 s each on 16 vCPUs (AMD EPYC, Intel Xeon).", "PBEsol forces on displaced atoms in VASP, 4 runs (20 atoms): 582 to 704 s each on 16 vCPUs (AMD EPYC, Intel Xeon).", "r²SCAN+rVV10 relaxation in VASP, 2 runs (20 atoms): 630 to 691 s each on 16 vCPUs (AMD EPYC).", "PBEsol permittivity and Born charges by perturbation theory in VASP, 2 runs (20 atoms): 832 to 872 s each on 16 vCPUs (AMD EPYC).", "r²SCAN+rVV10 forces on displaced atoms in VASP, 5 runs (20 atoms): 498 to 1,066 s each on 16 vCPUs (AMD EPYC, Intel Xeon).", "LDA relaxation in VASP, 2 runs (20 atoms): 141 to 183 s each on 16 vCPUs (AMD EPYC, Intel Xeon).", "LDA forces on displaced atoms in VASP, 3 runs (20 atoms): 151 to 623 s each on 16 vCPUs (AMD EPYC).", "PBEsol levels on a fine mesh in VASP, 2 runs (20 atoms): 107 to 136 s each on 16 vCPUs (Intel Xeon)."]}